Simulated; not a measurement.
{"formula": "SrCoGa2", "space_group": "Cmcm", "property": "plasma frequency and Fermi velocity", "method": {"name": "r²SCAN", "program": "The DFT code and BoltzTraP2 26.3.1", "known_error": "In our tests on 28 metals, its plasma frequencies missed the measured ones by 13% in the median and were mostly too high, most of all in the magnets Fe and FeSn, at 1.7 and 2.6 times the measured."}, "notes": ["BoltzTraP2 interpolated the bands from 1463 irreducible k-points. The sums over the Fermi surface are at 300 K, without spin–orbit coupling. The plasma frequency is Drude's, unscreened. All electrons are taken to have one mean free path λ, which isn't calculated. Correlations that make electrons heavier are left out.", "These are the figures of the magnetic order that is given, and can change much with that order.", "The remaining notes are on the crystal's structure and ground state.", "r²SCAN puts the magnetic metals Cr, Fe and Co too low in energy beside many of their compounds, so one that has been made can seem unstable, most of all where that element is among its competing phases.", "r²SCAN can give a metal moments that are too large, or that the real one lacks, and can choose the wrong order."], "values": {"plasma_frequency_eV": 2.87, "rms_fermi_velocity_1e5_m_per_s": 3.61, "resistivity_times_mean_free_path_1e-16_ohm_m2": 24.7, "lowest_plasma_frequency_eV": 1.92, "highest_plasma_frequency_eV": 3.9, "resistivity_times_mean_free_path_along_best_axis_1e-16_ohm_m2": 14.0, "resistivity_times_mean_free_path_along_worst_axis_1e-16_ohm_m2": 41.0}, "structure": {"cell": {"a": 4.013, "b": 11.437, "c": 7.172}, "sites": [["Sr", "4c", 0, 0.0495, 0.25], ["Co", "4c", 0, 0.7736, 0.25], ["Ga", "8f", 0, 0.3223, 0.0609]], "relaxed_in": "r²SCAN", "starting_structure": "a guess, made by putting other elements into a known structure and scaling its cell"}, "ground_state": {"method": "r²SCAN", "program": "dft", "energy_above_hull_meV_per_atom": 169, "magnetic_order": "antiferromagnetic"}, "notes_on_the_results": {"notes": ["The plasma frequency is 3.90 eV along a, 2.40 along c and 1.92 along b, with a root mean square of 2.87. On their own k-mesh, these sums have 0.50 states per eV and atom at the Fermi level.", "The resistivity times λ is 14.0 × 10⁻¹⁶ Ω m² along a, 39.0 along b and 41.0 along c, with a harmonic mean of 24.7."]}, "run_times": {"this_property": ["r²SCAN single point with band energies, 8 runs (8 atoms, 540 k-points, spin-polarised): from 32 s (bands at 320 k-points) to 76 s (bands at 732 k-points) on 16 vCPUs (AMD EPYC), summing to 6.8 min.", "BoltzTraP2, band interpolation and Boltzmann transport, 4 runs (8 atoms, 10 bands): from 6 s (99 irreducible k-points) to 17 s (1,463 irreducible k-points) on 4 vCPUs (AMD EPYC), summing to 39 s.", "Together these used 1.9 vCPU-hours."]}}